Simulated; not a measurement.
{"formula": "Tl2CaOsO6", "space_group": "C2/m", "property": "relaxed structure and formation energy", "method": {"name": "r²SCAN", "program": "our DFT code", "known_error": "On oxides and halides in our tests, it missed measured formation enthalpies by 0.07 eV per atom and volumes by 1% on average. Its competing phases and elements may have used any of our builds. Put on one zero, their energies agreed within 0.13 meV per atom in nine of ten, but about one magnetic run in fifty ended in another state."}, "notes": ["A learned potential took the relaxation's first steps, and DFT finished it. No distortion of lower symmetry was looked for, except any that an order of spins or orbitals brings, so the crystal may be unstable against one.", "The hull is built from a list of measured and predicted phases of these elements, in the same method. Most of those were relaxed by a learned potential and then loosely by DFT, which in a few left the potential's cell as it was.", "In our tests the cohesive energies of 22 transition metals missed by 0.4 eV per atom on average, and a compound carries its elements' errors in proportion.", "Without spin–orbit coupling, which lowers free atoms of Tl, Pb, Bi and Po, the cohesive energy is too high.", "A label such as O1 counts that element's sites, in the structure's order.", "The formation energy is relative to hcp Tl, fcc Ca, hcp Os and O₂ molecules."], "caution": "Some of these results are doubtful; see the notes after them.", "values": {"formation_energy_eV_per_atom": -1.495, "energy_above_hull_meV_per_atom": 0, "cohesive_energy_eV_per_atom": 4.64, "band_gap_eV": 0.06, "gap_is_direct": false, "least_direct_gap_eV": 1.02, "density_g_per_cm3": 8.41, "volume_Å3_per_atom": 14.51, "magnetic_order": "none", "formation_energy_with_spin_orbit_eV_per_atom": -1.459, "band_gap_with_spin_orbit_eV": 0.0, "states_at_fermi_level_with_spin_orbit_per_eV_per_atom": 0.016, "dimensions_of_bonding": 3, "is_polar": false, "nearest_neighbours_Å": {"Os–O": 1.85, "Ca–O": 2.33, "Tl–O": 2.79}, "neighbours": {"Tl": "12 O at 2.79 to 3.15 Å [TlO₁₂ cuboctahedron]", "Ca": "6 O at 2.33 Å [CaO₆ octahedron]", "Os": "6 O (2 at 1.85 and 4 at 1.86 Å) [OsO₆ octahedron]", "O1": "1 Os at 1.85 Å, 1 Ca at 2.33 Å and 4 Tl (1 at 2.79, 2 at 2.96 and 1 at 3.15 Å)", "O2": "1 Os at 1.86 Å, 1 Ca at 2.33 Å and 4 Tl at 2.85 to 3.07 Å"}, "shortest_distances_of_other_pairs_Å": {"Tl–Ca": 3.61, "Tl–Os": 3.61}, "lowest_mixture_of_other_formulas": [{"formula": "Tl2OsO5", "space_group": "P6_3/m", "share_of_atoms": 0.356, "formation_energy_eV_per_atom": -1.019, "structure_is_by_analogy": true}, {"formula": "Ca3OsO6", "space_group": "P2_1/c", "share_of_atoms": 0.333, "formation_energy_eV_per_atom": -2.506, "structure_is_by_analogy": true}, {"formula": "Tl3OsO5", "space_group": "P3_1", "share_of_atoms": 0.2, "formation_energy_eV_per_atom": -0.978, "structure_is_by_analogy": true}, {"formula": "Tl2O3", "space_group": "Ia-3", "share_of_atoms": 0.111, "formation_energy_eV_per_atom": -0.783, "structure_is_from": "the Materials Project"}], "energy_above_that_mixture_meV_per_atom": -15}, "structure": {"cell": {"a": 10.207, "b": 5.888, "c": 5.919, "beta": 125.35}, "sites": [["Tl", "4i", 0.25, 0, 0.7488], ["Ca", "2a", 0, 0, 0], ["Os", "2d", 0, 0.5, 0.5], ["O", "4i", 0.2784, 0, 0.2471], ["O", "8j", 0.0161, 0.2772, 0.2955]], "relaxed_in": "r²SCAN", "before_relaxation": {"source": "a guess, made by putting other elements into another crystal's structure, and relaxing or resizing it with learned potentials", "space_group": "C2/m", "cell": {"a": 10.163, "b": 5.87, "c": 5.897, "beta": 125.3}, "sites": [["Tl", "4i", 0.2501, 0, 0.7447], ["Ca", "2a", 0, 0, 0], ["Os", "2d", 0, 0.5, 0.5], ["O", "4i", 0.2791, 0, 0.2217], ["O", "8j", 0.0302, 0.2757, 0.3098]]}}, "notes_on_the_results": {"notes": ["The values with spin–orbit coupling rest on a further run, with no atom moved. All the others leave it out. In our tests on six compounds, our DFT code and VASP differed by 0.01 eV per atom on average in the coupling's effect on the formation energy. The states at the Fermi level that it has with the coupling are averaged over about 0.1 eV, and the mesh of k-points doesn't resolve so few.", "With a gap as narrow as this crystal's, r²SCAN can put the wrong valley lowest, as it does in Ge.", "Through its 12 O, Tl shares faces with 6 Tl, 4 Ca and 4 Os, and corners with 12 Tl. Through its 6 O, Ca shares faces with 8 Tl, and corners with 6 Os. Through its 6 O, Os shares faces with 8 Tl, and corners with 6 Ca.", "Another structure of this formula, one from OQMD in space group Fm-3m, is level with the crystal, and has nearly the same volume.", "No lower state came from starting with parallel spins.", "The band gap is indirect, from the zone-boundary point k = (1, 0, 0) to Γ. The least direct gap lies at Γ. Here k is in the reciprocal axes of the conventional cell.", "With spin–orbit coupling it has no gap, as the valence and conduction bands overlap by at least 0.03 eV.", "In r²SCAN, a gap as narrow as this crystal's is often half the real one, or less."]}, "run_times": {"relaxation_and_ground_state": ["The learned potential PET-MAD, first guess at the structure, which DFT may not use (10 atoms): 13 s on 4 vCPUs (AMD EPYC).", "Our DFT code, r²SCAN single point, 5 runs (10 atoms): from 18 s (192 k-points, light settings) to 28 s (192 k-points, spin-polarised, light settings) on 4 vCPUs (Intel Xeon), summing to 1.9 min.", "Our DFT code, r²SCAN single point (10 atoms, 576 k-points): 13 s on 16 vCPUs (Intel Xeon).", "Our DFT code, r²SCAN relaxation (10 atoms, 300 k-points, 6 steps): 15 s on 16 vCPUs (Intel Xeon).", "Our DFT code, r²SCAN single point with band energies (10 atoms, 300 k-points, bands at 400 k-points): 32 s on 16 vCPUs (Intel Xeon).", "Our DFT code, r²SCAN single point with band energies, 2 runs (10 atoms, 300 k-points): 31 s (bands at 30 k-points) and 32 s (bands at 43 k-points) on 4 vCPUs (Intel Xeon).", "Our DFT code, r²SCAN+SOC single point with band energies (10 atoms, 192 k-points, bands at 11 k-points): 23 s on 16 vCPUs (Intel Xeon).", "Our DFT code, r²SCAN+SOC single point with density of states (10 atoms, 5×5×5 k-mesh, 10×10×10 k-mesh for the density of states): 1.9 min on 16 vCPUs (Intel Xeon).", "Together these used 65 vCPU-minutes."]}}